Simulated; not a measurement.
{"formula": "TiW3", "space_group": "Fm-3m", "property": "phonon-limited electrical resistivity", "method": {"name": "Harmonic phonons and their coupling to the electrons by linear response in r²SCAN, without spin–orbit coupling, and then the Boltzmann equation, whose result our own script scales to the converged plasma energy", "program": "dft", "known_error": "In our tests it gave 0.35 to 1.6 times the measured resistivities of 37 compounds, and typically 0.85 times."}, "notes": ["The resistivity is the ordered model's. Scattering by disorder is left out, and can far outweigh the phonons', so the disordered alloy's may be many times higher.", "The mesh of phonons stands for a supercell 13 Å wide. The electrons' smearing of 0.4 eV, with which the phonons were calculated, can hide a weak charge-density wave.", "The wire is a square one along an edge of the cubic cell, whose walls scatter every electron diffusely. Wires in other directions may differ: in our two tests on cubic metals, they gave up to 7% more in NiAl, and about twice as much in ReO₃.", "Spin–orbit coupling is left out, which may matter with W.", "In our tests on 20 superconductors, λ in r²SCAN was typically 1.5 times the value inferred from experiment."], "caution": "Some of these results are doubtful; see the notes after them.", "structure": {"cell": {"a": 6.32}, "sites": [["Ti", "4a", 0, 0, 0], ["W", "4b", 0.5, 0.5, 0.5], ["W", "8c", 0.25, 0.25, 0.25]], "relaxed_in": "r²SCAN", "starting_structure": "an ordered model of a disordered alloy, made by putting other elements into a structure from the Materials Project or the Crystallography Open Database and relaxing it with the learned potential PET-OMat"}, "values": {"resistivity_300K_microohm_cm": 7.6, "resistivity_rise_300K_percent_per_K": 0.38, "resistivity_77K_microohm_cm": 0.97, "resistivity_of_8nm_wire_along_best_of_three_axes_300K_microohm_cm": 16, "current_weighted_mean_free_path_300K_nm": 9.4, "drude_lifetime_300K_fs": 12, "electronic_thermal_conductivity_by_wiedemann_franz_300K_W_per_m_K": 97, "plasma_energy_eV": 7.4, "root_mean_square_fermi_speed_1e6_m_per_s": 0.65, "states_of_both_spins_at_fermi_level_per_eV_per_atom": 0.78, "electron_phonon_coupling_lambda": 0.37, "transport_electron_phonon_coupling": 0.38, "phonon_energy_below_which_half_of_the_transport_coupling_lies_meV": 20, "phonon_energy_below_which_half_of_the_resistivity_at_77K_lies_meV": 18}, "ground_state": {"method": "r²SCAN", "program": "dft", "energy_above_hull_meV_per_atom": 35, "magnetic_order": "none"}, "notes_on_the_results": {"notes": ["In μΩ cm, the resistivity is 1207 times the transport coupling, λ_tr, over the square of the plasma energy in eV, times 0.94 for how fully 300 K excites the phonons, and times 0.98 for the rest: the current favours the states that scatter least, and the bands change within kT of the Fermi level. The rise with temperature and the value at 77 K are by Ziman's formula, which at 77 K lay 10 to 80% above the full Boltzmann equation in our tests.", "The mean free path isn't scaled to the converged plasma energy, and its convergence with the mesh for the Fermi surface wasn't checked. With an eighth of the points on the mesh for the Fermi surface, the resistivity comes out 4% higher, and the wire's differs by 3%. The full mesh's density of states is within 3% of the converged one. The phonons' own mesh wasn't refined. The phonons were calculated directly at none of the wavevectors that would double the primitive cell, so an instability there could be missed.", "The remaining notes are on the crystal's structure and ground state.", "Another structure of this formula, one built by analogy with a form of TiMo₃, in space group Immm, lies 12 meV per atom below the crystal."]}, "run_times": {"this_property": ["r²SCAN single point (4 atoms, 5×5×5 k-mesh): 5 s on 4 vCPUs (AMD EPYC).", "r²SCAN relaxation, 2 runs (4 atoms, 4 steps): 6 s (9×9×9 k-mesh) and 9 s (15×15×15 k-mesh) on 4 vCPUs (AMD EPYC).", "r²SCAN DFPT electron–phonon coupling with its ground state, Boltzmann resistivity and Eliashberg equations (4 atoms, 9×9×9 k-mesh, 3×3×3 q-mesh, 22×22×22 fine k- and q-mesh): 12 min on 16 vCPUs (AMD EPYC).", "Together these used 3.1 vCPU-hours."]}}